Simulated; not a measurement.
{"formula": "MnP2O7", "space_group": "P6_3/m", "property": "orbital make-up of the electronic states", "method": {"name": "r²SCAN+U (U = 1.7 eV on Mn), with Löwdin's projections of the states", "program": "our DFT code", "known_error": "In our tests on eleven compounds of Cr to Ni, VASP's U, which acts on other orbitals than our DFT code's, gave the d states 1 to 9 points more of the valence edge, in one made the lowest empty state another band's, and moved the d states' centre up by up to 0.4 eV and the anion's p down by up to 0.6 in the five where those were compared, while another choice of orbitals often changes a share by 10 to 60% of itself."}, "notes": ["Our DFT code projects the states on free atoms' orbitals, made orthogonal by Löwdin's method, and our own script averages over energy, so counts and shares are approximate.", "A shell's centre is the mean energy of the middle 80% of its filled states, over all its element's atoms, and its marks are the means around their 10% and 90% points. Its count includes its share of the bonds, so a formally empty shell has one too.", "What a shell has below the lowest energy that is counted, as in the 2s bands of N, O and F, is left out, so its count can be short.", "Energies are from the valence-band top, and states are counted down to −12 eV. A shell may have gaps between its marks, so its centre is a mean and needn't be a level. Weight in a distant band can pull a mark far out, and the centre too.", "The U lowers the filled states of the shell that it acts on and raises the empty ones, so these figures depend on its size.", "The shares of the highest filled and the lowest empty state are means over any states that are degenerate with them. Those within 0.3 eV can differ, since a flatter band nearby can outweigh that state.", "The rest of the states lies in shells that aren't named, such as most elements' outer s, or in no orbital, as between the atoms. Most metals' empty p shells aren't projected on, so their neighbours' counts and shares take in part of that weight.", "The remaining notes are on the crystal's structure and ground state.", "In our tests on oxides, the gap in r²SCAN with a U missed measured ones by 0.5 eV on average, and was about as often too wide as too narrow.", "r²SCAN+U can choose the wrong magnetic order, or give one to a crystal that really has none."], "caution": "The crystal's structure or ground state is in some doubt; see the notes after the results.", "structure": {"cell": {"a": 4.795, "c": 12.298}, "sites": [["Mn", "2b", 0, 0, 0], ["P", "4f", "1/3", "2/3", 0.1225], ["O", "2c", "1/3", "2/3", 0.25], ["O", "12i", 0.0527, 0.3409, 0.0897]], "relaxed_in": "r²SCAN+U (U = 1.7 eV on Mn)", "starting_structure": "a calculated one from the Materials Project"}, "values": {"filled_shells": {"Mn 3d": {"electrons_per_atom": 4.7, "centre_eV": -4.04, "lower_mark_eV": -6.5, "upper_mark_eV": -1.2}, "P 3p": {"electrons_per_atom": 1.1, "centre_eV": -5.35, "lower_mark_eV": -9.4, "upper_mark_eV": -2.0}, "O 2p": {"electrons_per_atom": 5.0, "centre_eV": -2.87, "lower_mark_eV": -6.9, "upper_mark_eV": -0.4}}, "shares_within_0.3_eV_of_the_valence_band_top_percent": {"O 2p": 93, "Mn 3d": 5, "the rest": 2}, "shares_within_0.3_eV_of_the_conduction_band_bottom_percent": {"Mn 3d": 53, "O 2p": 35, "P 3p": 2, "the rest": 10}, "shares_of_the_highest_filled_state_percent": {"O 2p": 91, "Mn 3d": 7, "the rest": 1}, "shares_of_the_lowest_empty_state_percent": {"Mn 3d": 57, "O 2p": 29, "P 3p": 3, "the rest": 10}, "other_spins_edge_below_the_valence_band_top_eV": 0.1, "other_spins_edge_above_the_conduction_band_bottom_eV": 0.82, "top_and_bottom_have_opposite_spins": false}, "ground_state": {"method": "r²SCAN+U", "program": "our DFT code", "energy_above_hull_meV_per_atom": 9, "magnetic_order": "ferromagnetic", "kind_of_order_is_decided_in_this_method": false}, "notes_on_the_results": {"notes": ["The remaining notes are on the crystal's structure and ground state.", "The crystal lies 9 meV per atom above another structure of this formula, one from the Materials Project in space group P-1.", "The magnetic order is undecided, since the lowest states are too close to rank with confidence.", "The gap depends on the order: in r²SCAN+U and on the same k-points, another state, with opposed spins and no net moment, has a gap that is 0.08 eV wider."]}, "run_times": {"this_property": ["Our DFT code, r²SCAN+U single point with density of states (20 atoms, 108 k-points, 980-point k-mesh for the density of states, spin-polarised): 30 s on 16 vCPUs (AMD EPYC)."]}}